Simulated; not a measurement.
{"formula": "Sr2SiS4", "space_group": "Pnma", "property": "Bader charges", "method": {"name": "r²SCAN+rVV10, with Bader's analysis of the density", "program": "our DFT code", "known_error": "In our tests on over 100 crystals, our DFT code's and VASP's mean charges of an element differed by 0.01 e in the median, and by about 0.3 e at most, in perchlorates, where our DFT code's match a calculation with all the electrons."}, "notes": ["A Bader charge is not an oxidation state: in a salt it's usually smaller, and in an alloy it also counts how the atoms share the space.", "Our own script averages the atoms' charges, and gives any maximum of the density on a bond between two like atoms of a non-metal or metalloid to those atoms.", "The remaining notes are on the crystal's structure and ground state.", "The gap in r²SCAN+rVV10 is typically 20 to 30% too narrow, by our tests."], "caution": "The crystal's structure or ground state is in some doubt; see the notes after the results.", "structure": {"cell": {"a": 13.947, "b": 8.709, "c": 6.367}, "sites": [["Sr", "4a", 0, 0, 0], ["Sr", "4c", 0.2228, 0.25, 0.4723], ["Si", "4c", 0.4037, 0.25, 0.9065], ["S", "4c", 0.0467, 0.25, 0.7162], ["S", "4c", 0.4093, 0.25, 0.2388], ["S", "8d", 0.1696, 0.5553, 0.2801]], "relaxed_in": "r²SCAN+rVV10", "starting_structure": "a guess, made by putting other elements into another crystal's structure, and relaxing or resizing it with learned potentials"}, "values": {"mean_charges_e": {"Sr": 1.57, "Si": 2.71, "S": -1.46}, "mean_basin_volumes_Å3": {"Sr": 19.7, "Si": 5.8, "S": 36.7}}, "ground_state": {"method": "r²SCAN+rVV10", "program": "our DFT code", "energy_above_hull_meV_per_atom": 44, "magnetic_order": "none"}, "notes_on_the_results": {"notes": ["The remaining notes are on the crystal's structure and ground state.", "The crystal lies 44 meV per atom above another structure of this formula, one from the Materials Project in space group P2_1/m."]}, "run_times": {"this_property": ["Our DFT code, r²SCAN+rVV10 single point with Bader charges (28 atoms, 48 k-points): 20 s on 16 vCPUs (AMD EPYC)."]}}